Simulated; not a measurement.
{"formula": "YPd2", "space_group": "Cmcm", "property": "electric field gradients and quadrupole couplings", "method": {"name": "r²SCAN", "program": "our DFT code", "known_error": "In our tests on 74 crystals, 83 quadrupole couplings of various elements lay typically 10% from the measured ones, and within 25% four times in five, though small ones can be far off."}, "notes": ["The gradients are for atoms at rest. Vzz is the tensor's principal value of largest size. A coupling is the size of eQVzz/h, for the isotope's tabulated quadrupole moment Q (Stone, IAEA, INDC(NDS)-0833, 2021). A site's number counts its element's sites in the structure's order."], "caution": "Some of these results are doubtful; see the notes after them.", "structure": {"cell": {"a": 3.883, "b": 13.5, "c": 4.297}, "sites": [["Y", "4c", 0, 0.1033, 0.25], ["Pd", "4c", 0, 0.4205, 0.25], ["Pd", "4c", 0, 0.7554, 0.25]], "relaxed_in": "r²SCAN", "starting_structure": "a calculated one from the Alexandria database"}, "values": {"sites": {"Y": {"Vzz_1e21_V_per_m2": 1.95, "asymmetry": 0.4}, "Pd1": {"Vzz_1e21_V_per_m2": -12.6, "asymmetry": 0.44, "Vzz_axis": "along b", "isotope": "105Pd", "quadrupole_coupling_size_MHz": 202, "highest_NQR_line_MHz": 58.4}, "Pd2": {"Vzz_1e21_V_per_m2": 8.54, "asymmetry": 0.08, "Vzz_axis": "along b", "isotope": "105Pd", "quadrupole_coupling_size_MHz": 136, "highest_NQR_line_MHz": 40.9}}}, "ground_state": {"method": "r²SCAN", "program": "our DFT code", "energy_above_hull_meV_per_atom": 68, "magnetic_order": "none"}, "notes_on_the_results": {"notes": ["By Löwdin's projections, Pd1's d orbitals hold 9.37 electrons, and dxy + dx²−y² − (dxz + dyz)/2 − dz² is −0.02, with z along the axis of Vzz; Pd2's d orbitals hold 9.35 electrons, and dxy + dx²−y² − (dxz + dyz)/2 − dz² is +0.02, with z along the axis of Vzz. These counts move charge from anions to cations, so they compare only between sites with like neighbours, and to about 0.03 electron. A positive imbalance makes Vzz more positive, but uneven p orbitals, which aren't counted, often outweigh it.", "The gradient at Pd1 and Pd2 is what is left of large parts that cancel. In our repeats of gradients over 0.3 × 10²¹ V/m² that passed our other checks, our DFT code's and VASP's sizes differed by over a quarter at 3 of 36 sites of Pd and 12 of 55 of Pt.", "At Y, a coarser mesh of k-points may change the gradient by up to a quarter, or by 0.04 × 10²¹ V/m² where it is small."]}, "run_times": {"this_property": ["Our DFT code, r²SCAN single point with electric field gradients (6 atoms, 3,528 k-points): 20 s on 16 vCPUs (Intel Xeon).", "Our DFT code, r²SCAN single point with electric field gradients (6 atoms, 1,728 k-points): 43 s on 4 vCPUs (Intel Xeon).", "Our DFT code, r²SCAN single point (6 atoms, 864 k-points): 74 s on 4 vCPUs (Intel Xeon).", "Together these used 13 vCPU-minutes."]}}